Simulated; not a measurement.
{"material": "amorphous Sn₆₁Al₂₃Ge₁₆ oxide", "family": "amorphous oxide semiconductors", "design": {"base": "Sn", "second": "Ge", "second_percent": 16, "third": "Al", "third_percent": 23, "fourth": null, "fourth_percent": 0}, "nominal_atomic_percent": {"Al": 7.97, "Ge": 5.55, "O": 65.34, "Sn": 21.14}, "method": "The learned potential PET-MAD-S 1.6 cooled 6 melts of about 100 atoms (starting temperature 3200 to 3800 K) at 70 to 83 K/ps, with its pressure corrected to DFT's, to 45% of their starting temperature, and then to 300 K in a few ps. r²SCAN+rVV10 then relaxed each glass's atoms and volume at 0 K. Springs kept the hot anions from pairing. So fast a quench leaves more disorder than a real glass has, and the composition may really crystallise or unmix. VASP then calculated the cells in r²SCAN+rVV10 at one k-point, without spin. A cell counts as relaxed if no force is over 0.15 eV/Å. A learned potential proposes how the ions follow a strain or a field, and directions in which it slides are pinned. That can leave one cell's modulus a fifth too high. The moduli are Voigt's averages, an upper bound. Neighbours are counted within 1.32 times the cation's usual distance to its three nearest anions, and their means are over the cations. The mean bond length averages each kind of bond's median. The formation energy is from the elements' crystals and molecules, whose runs had their own cutoff and k-meshes, with no correction. The electrons' responses are plain r²SCAN's. The spectrum is of independent electrons on a finer mesh, with the empty bands raised by HSE06's shift. Tauc's line is fitted where α is 30,000 to 200,000 per cm, and no gap is given where it ends well below the cells' lowest transitions. The index is at 633 nm, from ε∞ in a finite field, with that spectrum's dispersion.", "check_against_measurements": {"summary": "Against measurements on dense films and bulk glasses of oxides and oxynitrides, this method's mean error, and its root-mean-square error in a change, were: density 1% low and 5% (45 cases); Young's modulus 18% low and 21% (29 cases); index 1% high and 3% (34 cases); dielectric constant κ 3% low and 37% (76 cases); Tauc gap 13% low and 23% (31 cases, and 1 with no value). Over amorphous materials of all sorts, they were 1% high and 2% for 50 bond lengths, and 1% high and 13% for 53 coordination numbers. No formation energy or thermal conductivity was compared.", "properties": {"density": {"bar": "met", "least_change_taken_as_resolved": "12%"}, "Young's modulus": {"bar": "missed, with an error in a change of 21% (23% among films), against a bar of 11% and 64% for predicting no change", "least_change_taken_as_resolved": "26%"}, "refractive index": {"bar": "missed, with an error in a change of 4.1% among films, against a bar of 3.5% and 19% for predicting no change", "least_change_taken_as_resolved": "7%"}, "dielectric constant κ": {"bar": "missed, with an error in a change of 37% (45% among films), against a bar of 15% and 90% for predicting no change", "least_change_taken_as_resolved": "57%"}, "mean bond length": {"bar": "missed, with an error in a change of 2.7% among films, against a bar of 2% and 22% for predicting no change", "least_change_taken_as_resolved": "4%"}, "mean coordination number": {"bar": "missed, with an error in a change of 13% (15% among films), against a bar of 10% and 69% for predicting no change", "least_change_taken_as_resolved": "17%"}}}, "density_g_per_cm3": {"mean": 5.788, "standard_error": 0.032, "cells": 6}, "youngs_modulus_gpa": {"mean": 132.404, "standard_error": 4.492, "cells": 5}, "refractive_index": {"mean": 1.978, "standard_error": 0.006, "cells": 4}, "static_dielectric_constant": {"mean": 13.898, "standard_error": 0.387, "cells": 4}, "tauc_gap_ev": {"mean": 2.665, "standard_error": 0.072, "cells": 4}, "mean_coordination": {"mean": 5.543, "standard_error": 0.029, "cells": 6}, "mean_bond_length_angstrom": {"mean": 1.989, "standard_error": 0.004, "cells": 6}, "formation_energy_ev_per_atom": {"mean": -2.021, "standard_error": 0.005, "cells": 6}, "reuss_lower_bound_on_youngs_modulus_gpa": 122.927, "neighbours": {"Al": {"O": {"number": 5.021, "median_distance_angstrom": 1.849}}, "Ge": {"O": {"number": 4.667, "median_distance_angstrom": 1.812}}, "O": {"Al": {"number": 0.615, "median_distance_angstrom": 1.849}, "Ge": {"number": 0.393, "median_distance_angstrom": 1.812}, "Sn": {"number": 1.934, "median_distance_angstrom": 2.069}}, "Sn": {"O": {"number": 5.969, "median_distance_angstrom": 2.069}}}, "spectrum": {"note": "Near and below the gap it includes the defect states that so fast a quench leaves.", "photon_energy_ev": [1.7, 2.2, 2.7, 3.2, 3.7, 4.2, 4.7, 5.2, 5.7], "epsilon_2": [0.0, 0.0, 0.021, 0.134, 0.377, 0.658, 0.911, 1.17, 1.357]}, "notes_on_the_results": {"remarks": ["Cell 6 gave no elastic constants. They came out unstable, which this method's noise can cause.", "HSE06's highest filled and lowest empty levels at Γ, which may be a defect's, lie 2.50, 2.24, 2.57, 2.57 eV apart in the cells. It puts the six levels on each side of the gap 1.15 eV further apart, on average, than r²SCAN does.", "Tauc's line is fitted to the cells' mean r²SCAN spectrum of independent electrons, raised by that much, where α is 30,000 to 200,000 cm⁻¹. α first reaches 10,000 cm⁻¹ at 3.20 eV and 100,000 cm⁻¹ at 4.70 eV.", "The cells' own indices are 1.967, 1.985, 1.993, 1.968, and those cells' mean density is 5.788 g/cm³."]}, "run_times": ["melt and quench on the learned potential PET-MAD-S 1.6 (with VASP's single points, to correct its pressure), 6 runs (98 to 101 atoms): 2,113 to 5,078 s each on 16 vCPUs (AMD EPYC, Intel Xeon).", "r²SCAN+rVV10 relaxation in VASP, 6 runs (98 to 101 atoms): 427 to 757 s each on 16 vCPUs (AMD EPYC, Intel Xeon).", "r²SCAN response to a field in VASP, 4 runs (98 to 101 atoms): 1,243 to 2,356 s each on 16 vCPUs (AMD EPYC).", "r²SCAN+rVV10 force constants in VASP, 4 runs (98 to 101 atoms): 852 to 1,578 s each on 16 vCPUs (AMD EPYC, Intel Xeon).", "r²SCAN+rVV10 elastic constants in VASP, 5 runs (98 to 101 atoms): 1,865 to 3,131 s each on 16 vCPUs (AMD EPYC, Intel Xeon).", "HSE06 levels in VASP, 4 runs (98 to 101 atoms): 223 to 267 s each on 16 vCPUs (AMD EPYC).", "r²SCAN optical spectrum in VASP, 4 runs (98 to 101 atoms): 931 to 2,336 s each on 16 vCPUs (AMD EPYC, Intel Xeon).", "r²SCAN+rVV10 elastic constants in VASP, with no result: 2,192 s on 16 vCPUs (AMD EPYC)."]}